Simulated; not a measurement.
{"formula": "TiRh2", "space_group": "Pnma", "property": "relaxed structure and formation energy", "method": {"name": "r²SCAN", "program": "dft", "known_error": "On alloys and other crystals with few anions or none in our tests, it missed measured formation enthalpies by 0.05 eV per atom and volumes by 1.5% on average. Its competing phases and elements may have used any of our builds. Put on one zero, their energies agreed within 0.13 meV per atom in nine of ten, but about one magnetic run in fifty ended in another state."}, "notes": ["A learned potential took the relaxation's first steps, and DFT finished it. No distortion of lower symmetry was looked for, except any that an order of spins or orbitals brings, so the crystal may be unstable against one.", "The hull is built from a list of measured and predicted phases of these elements, in the same method. Most of those were relaxed by a learned potential and then loosely by DFT, which in a few left the potential's cell as it was.", "In our tests the cohesive energies of 22 transition metals missed by 0.4 eV per atom on average, and a compound carries its elements' errors in proportion.", "The states at the Fermi level are averaged over about 0.1 eV.", "A label such as Rh1 counts that element's sites, in the structure's order.", "The formation energy is relative to ω-Ti (lower in r²SCAN than its usual form) and fcc Rh.", "Our list of phases has no other structure of this formula, so none was compared."], "structure": {"cell": {"a": 5.28, "b": 4.132, "c": 7.831}, "sites": [["Ti", "4c", 0.1858, 0.25, 0.1056], ["Rh", "4c", 0.0438, 0.25, 0.7817], ["Rh", "4c", 0.1678, 0.25, 0.4372]], "relaxed_in": "r²SCAN", "before_relaxation": {"source": "a calculated one from the Open Quantum Materials Database", "space_group": "Pnma", "cell": {"a": 5.311, "b": 4.145, "c": 7.868}, "sites": [["Ti", "4c", 0.187, 0.25, 0.1057], ["Rh", "4c", 0.0442, 0.25, 0.7817], ["Rh", "4c", 0.1683, 0.25, 0.437]]}}, "values": {"formation_energy_eV_per_atom": -0.785, "energy_above_hull_meV_per_atom": 0, "cohesive_energy_eV_per_atom": 5.97, "band_gap_eV": 0.0, "states_at_fermi_level_per_eV_per_atom": 0.46, "unenhanced_sommerfeld_coefficient_mJ_per_K2_per_mol_of_atoms": 1.08, "density_g_per_cm3": 9.86, "volume_Å3_per_atom": 14.24, "magnetic_order": "none", "dimensions_of_bonding": 3, "is_polar": false, "nearest_neighbours_Å": {"Ti–Rh": 2.55}, "neighbours": {"Ti": "10 Rh at 2.55 to 2.87 Å and 2 Ti at 3.29 Å", "Rh1": "5 Ti (2 at 2.55, 1 at 2.64 and 2 at 2.87 Å) and 8 Rh at 2.69 to 2.96 Å", "Rh2": "5 Ti (3 at 2.57, 1 at 2.60 and 1 at 2.76 Å) and 8 Rh at 2.78 to 2.96 Å"}, "lowest_mixture_of_other_formulas": [{"formula": "Ti3Rh5", "space_group": "Pbam", "share_of_atoms": 0.667, "formation_energy_eV_per_atom": -0.838, "structure_is_from": "the Materials Project"}, {"formula": "TiRh3", "space_group": "Pm-3m", "share_of_atoms": 0.333, "formation_energy_eV_per_atom": -0.671, "structure_is_from": "the Materials Project"}], "energy_above_that_mixture_meV_per_atom": -3}, "notes_on_the_results": {"notes": ["The relaxed crystal is itself among the listed phases, one from OQMD.", "No lower state came from starting with parallel spins."]}, "run_times": {"relaxation_and_ground_state": ["The learned potential PET-MAD, first guess at the structure, which DFT may not use (12 atoms): 18 s on 4 vCPUs (AMD EPYC).", "r²SCAN single point, 5 runs (12 atoms): from 12 s to 50 s (both of those: 180 k-points, spin-polarised, light settings) on 4 vCPUs, summing to 2.2 min.", "r²SCAN relaxation (12 atoms, 240 k-points, 5 steps): 34 s on 4 vCPUs (Intel Xeon 6975P-C).", "r²SCAN single point with band energies (12 atoms, 280 k-points, bands at 240 k-points): 41 s on 4 vCPUs (Intel Xeon 6975P-C).", "Together these used 15 vCPU-minutes."]}}